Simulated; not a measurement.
{"formula": "Ta6Zn7", "space_group": "R-3m", "property": "surface energy and work function", "of": {"face": "(0 1 -1 2)", "termination": "TaZn2, with Ta at 0.10 Å beneath it as cut"}, "method": {"name": "r²SCAN on a slab", "program": "dft", "known_error": "In our r²SCAN tests, work functions were 0.2 eV too low on average and up to 0.7 (37 faces of 16 crystals), and five elements' mean surface energies within 21% of measurement; compounds' are untested."}, "notes": ["The surface stress is rough: in our test on one face of a metal, it went from 0.8 to 1.9 N/m with the mesh and the thickness.", "The cut breaks 33.4 Ta–Zn (2.80 to 2.97 Å), 16.7 Ta–Ta (2.90 to 3.17 Å) and 8.3 Zn–Zn (2.47 Å) bonds per nm², for the two new faces together.", "The slab is bare and stoichiometric. A learned potential (PET-OMat) chose its cut and starting positions, from which r²SCAN relaxed it. A reconstruction may have been missed, and no other thickness was tried.", "The values leave out spin–orbit coupling."], "values": {"surface_energy_J_per_m2": 2.39, "work_function_eV": 4.29, "tensile_surface_stress_averaged_over_directions_N_per_m": 1.9, "outer_atoms_move_out_from_slab_middle_A": {"Zn": 0.03, "Ta": -0.23}}, "structure": {"cell": {"a": 5.016, "c": 27.309}, "sites": [["Ta", "6c", 0, 0, 0.1648], ["Ta", "6c", 0, 0, 0.3506], ["Ta", "6c", 0, 0, 0.4544], ["Zn", "3a", 0, 0, 0], ["Zn", "18h", 0.1641, 0.8359, 0.7419]], "relaxed_in": "r²SCAN", "starting_structure": "a calculated one from the Materials Project", "slab": {"atoms": 39, "thickness_A": 12.4, "surface_cell": {"a": 5.02, "b": 9.55, "gamma": 90.0}}}, "ground_state": {"method": "r²SCAN", "program": "dft", "energy_above_hull_meV_per_atom": 0, "magnetic_order": "none"}, "run_times": {"this_property": ["The learned potential PET-OMat, first guess at the structure, which DFT may not use (13 atoms): 17 s on 4 vCPUs (AMD EPYC).", "The learned potential PET-OMat, screening and relaxations of candidate slabs, 3 runs (at most 112 atoms): from 65 s (1 face) to 3.5 min (13 faces) on 16 vCPUs (AMD EPYC), summing to 6.1 min.", "r²SCAN relaxation in a fixed cell (26 atoms, 64 k-points, cell with vacuum, 5 steps): 87 s on 4 vCPUs (Intel Xeon 6975P-C).", "r²SCAN relaxation in a fixed cell, 2 runs (39 atoms, 32 k-points, cell with vacuum): 44 s (7 steps) and 1.9 min (6 steps) on 16 vCPUs (AMD EPYC).", "r²SCAN single point, 3 runs: from 79 s (26 atoms, 121 k-points, cell with vacuum) to 2.4 min (13 atoms, 1,056 k-points) on 4 vCPUs (Intel Xeon), summing to 5.9 min.", "r²SCAN single point, 2 runs: 29 s (13 atoms, 968 k-points) and 55 s (39 atoms, 66 k-points, cell with vacuum) on 16 vCPUs.", "r²SCAN single point (39 atoms, 66 k-points, cell with vacuum): 6 s on one H100 GPU.", "r²SCAN relaxation in a fixed cell, 2 runs (78 atoms, 16 k-points, cell with vacuum): 3.9 min (7 steps) and 6.4 min (6 steps) on 16 vCPUs (Intel Xeon).", "r²SCAN single point, 3 runs: from 53 s (26 atoms, 576 k-points) to 7.2 min (78 atoms, 36 k-points, cell with vacuum) on 16 vCPUs, summing to 11 min.", "Together these used 8.9 vCPU-hours and 6 s of an H100.", "These runs were for 5 cuts of its faces together."]}}